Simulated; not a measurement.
{"formula": "PuBO3", "space_group": "P2_1/m", "property": "effective masses", "method": {"name": "r²SCAN without spin–orbit coupling or phonons, as the bare bands' conductivity masses, averaged over each edge's carriers at 300 K", "program": "The DFT code and BoltzTraP2 26.3.1"}, "notes": ["A carrier's mass is the harmonic mean over directions.", "The distance to the next band is the least at one k-point, among the states within 0.1 eV of the edge.", "A density-of-states mass is that of one band with both spins which would hold as many carriers.", "The moments are held in their order, which a real crystal may have lost at 300 K. Another order, even of nearly the same energy, can halve or double a heavy mass.", "Values are capped at 50 mₑ. A heavier mass is only rough, and the interpolation's noise can make it far too light.", "In reality an actinide's 5f bands are much changed by spin–orbit coupling and by correlation, which are left out, so the figures for any edge that is made of them are only a rough guide.", "Coordinates of k are in the reciprocal axes of the conventional cell.", "The remaining notes are on the crystal's structure and ground state.", "A partly filled 5f shell has several states in r²SCAN, and a calculation can end in one that is up to 0.1 eV per atom above the lowest, with another gap and another ranking of the magnetic orders.", "r²SCAN puts the filled 5f levels of plutonium too high and the empty ones too low, so the real gap may be much wider than r²SCAN's, as it was by 1.5 to 2 eV in our tests of three dioxides.", "With spin–orbit coupling a gap in r²SCAN is usually too narrow, so it needn't be nearer the real one than the gap without.", "r²SCAN can choose the wrong magnetic order, or give one to a crystal that really has none."], "caution": "Some of these results are doubtful; see the notes after them.", "values": {"electron_mass_mₑ": 5.0, "electron_masses_by_direction_mₑ": {"along b": 3.3, "along c": 3.9, "normal to the bc plane": 30}, "electron_density_of_states_mass_mₑ": 3.7, "effective_density_of_conduction_states_at_300_K_per_cm3": 1.8e+20, "conduction_bottom_at": "zone-boundary point k = (0.5, 0, 0)", "distance_to_the_next_conduction_band_of_its_spin_eV": 0.27, "distance_to_the_conduction_bottom_of_the_other_spin_eV": 1.36, "hole_mass_mₑ": 20, "hole_masses_by_direction_mₑ": {"along b": 8.4, "along c": 42, "normal to the bc plane": "over 50"}, "hole_density_of_states_mass_mₑ": 18, "effective_density_of_valence_states_at_300_K_per_cm3": 1.9e+21, "valence_top_at": "near k = (0, 0.45, 0.5)", "distance_to_the_next_valence_band_of_its_spin_eV": 0.0, "distance_to_the_valence_top_of_the_other_spin_eV": "over 3"}, "structure": {"cell": {"a": 4.085, "b": 5.014, "c": 6.196, "beta": 106.71}, "sites": [["Pu", "2e", 0.1269, 0.25, 0.2745], ["B", "2e", 0.4987, 0.25, 0.7581], ["O", "2e", 0.8318, 0.25, 0.8885], ["O", "4f", 0.344, 0.0134, 0.6756]], "relaxed_in": "r²SCAN", "starting_structure": "a calculated one, made by putting other elements into a structure from the Materials Project or the Crystallography Open Database and relaxing it with the learned potential PET-OMat"}, "ground_state": {"method": "r²SCAN", "program": "dft", "energy_above_hull_meV_per_atom": 32, "magnetic_order": "ferromagnetic", "kind_of_order_is_decided_in_this_method": false}, "notes_on_the_results": {"notes": ["Holes, whose edge lies at a point near k = (0, 0.45, 0.5): 8.43 mₑ along b, 42.3 along c and 150 normal to the bc plane, with a harmonic mean of 20.2. Their density-of-states mass, that of one band with both spins which would hold as many carriers as all their valleys do, is 17.7 mₑ. At the edge's own wavevector, the next band of its spin lies 0.01 eV lower. Among the states within 0.1 eV of the edge, that vertical distance falls to zero. The other spin's edge lies about 3.03 eV lower.", "HSE06 puts the conduction bottom near k = (0.4, 0, −0.1), so the electrons' masses may differ from these.", "The gap of these bands, 0.50 eV, is well under HSE06's, 3.17, so their edges may be other states than the real ones, or have other shapes.", "The remaining notes are on the crystal's structure and ground state.", "The crystal lies 32 meV per atom above another structure of this formula, one from OQMD in space group Cmcm.", "The ground state's moments on plutonium are the spins alone, without the orbital moments that spin–orbit coupling brings. The real moments on plutonium, and their order, may be quite different, or they may vanish.", "The magnetic order is undecided, since the lowest states are too close to rank with confidence.", "The gap depends on the order: in r²SCAN and on the same k-points, another state, with opposed spins and no net moment, has a gap that is 0.11 eV wider."], "on_the_method": {"known_error": "We have no test on magnets or on bands as narrow as its electrons' and holes', whose masses depend strongly on the functional, and whose real carriers often hop as small polarons."}}, "run_times": {"this_property": ["r²SCAN single point with band energies, 6 runs (10 atoms, 360 k-points, spin-polarised): from 36 s (bands at 73 k-points) to 44 s (bands at 320 k-points) on 16 vCPUs (AMD EPYC), summing to 4.0 min.", "BoltzTraP2, band interpolation and Boltzmann transport (10 atoms, 8 bands, 451 irreducible k-points): 14 s on 4 vCPUs (AMD EPYC).", "Together these used 64 vCPU-minutes."]}}